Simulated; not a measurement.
{"formula": "VMoTe4", "space_group": "P-6m2", "property": "band gap", "method": {"name": "HSE06, without phonons or spin–orbit coupling, but for the values that name the coupling", "program": "dft", "known_error": "In our tests on 44 magnetic insulators of 3d metals, HSE06 missed the measured gap, mostly an edge of absorption, by 0.7 eV on average, and was usually too wide."}, "notes": ["The least direct gap is taken within one spin.", "HSE06 can open a false gap in a magnetic chalcogenide, pnictide or intermetallic compound of V, Cr, Fe, Co or Ni that is really a metal, or make a real gap far too wide: in one of our tests three times the measured one.", "That is with the moments along c, and is only an estimate, since a magnet's band edges may be other states in the two methods.", "The remaining notes are on the crystal's structure and ground state.", "r²SCAN+rVV10 can choose the wrong magnetic order, or give one to a crystal that really has none."], "caution": "The crystal's structure or ground state is in some doubt; see the notes after the results.", "values": {"band_gap_eV": 0.47, "gap_type": "indirect", "valence_top_at": "A", "conduction_bottom_at": "K", "least_direct_gap_eV": 0.62, "least_direct_gap_at": "K", "band_gap_with_spin_orbit_eV": 0.43}, "structure": {"cell": {"a": 3.571, "c": 14.067}, "sites": [["V", "1a", 0, 0, 0], ["Mo", "1d", "1/3", "2/3", 0.5], ["Te", "2g", 0, 0, 0.3732], ["Te", "2h", "1/3", "2/3", 0.1239]], "relaxed_in": "r²SCAN+rVV10", "starting_structure": "a calculated one from the Open Quantum Materials Database"}, "ground_state": {"method": "r²SCAN+rVV10", "program": "dft", "energy_above_hull_meV_per_atom": 70, "band_gap_eV": 0.11, "band_gap_with_spin_orbit_eV": 0.08, "magnetic_order": "ferromagnetic", "kind_of_order_is_decided_in_this_method": false}, "notes_on_the_results": {"notes": ["Both edges belong to the majority spin.", "The gap with spin–orbit coupling is HSE06's, less the 0.04 eV that the coupling takes from the gap in r²SCAN+rVV10 on this structure.", "The coupling changes the ground state's gap by at most a third, and on average narrows its direct gaps by under a third of the least one, so the bands are taken not to be inverted by it.", "The remaining notes are on the crystal's structure and ground state.", "The magnetic order is undecided, since the lowest states are too close to rank with confidence.", "Calculated moments can open a gap as narrow as this crystal's in one that is really a metal, as r²SCAN's do in TaSe₂, though a real gap may also be wider."]}, "run_times": {"this_property": ["HSE06 single point with band energies, 3 runs (6 atoms, 72 k-points, spin-polarised): from 31 s (bands at 1 k-point) to 50 s (bands at 3 k-points) on 16 vCPUs (AMD EPYC), summing to 2.1 min.", "PBEsol+U single point (6 atoms, 16 k-points, spin-polarised): 14 s on 4 vCPUs (AMD EPYC).", "PBEsol+U search for the lowest filling of the orbitals (6 atoms, 16 k-points, spin-polarised, light settings): 1.9 min on 4 vCPUs (AMD EPYC).", "PBEsol+U single point, 3 runs (6 atoms, 16 k-points, spin-polarised): 6 to 9 s each on 4 vCPUs, summing to 24 s.", "Together these used 43 vCPU-minutes."]}}